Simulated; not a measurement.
{"formula": "RbCuVCl6", "space_group": "C2", "property": "band gap", "method": {"name": "HSE06, without phonons or spin–orbit coupling", "program": "dft", "known_error": "In our tests on 44 magnetic insulators of 3d metals, HSE06 missed the measured gap, mostly an edge of absorption, by 0.7 eV on average, and was usually too wide."}, "notes": ["The least direct gap is taken within one spin.", "Excitations within a partly filled d shell can absorb light far below this gap.", "Coordinates of k are in the reciprocal axes of the conventional cell.", "The remaining notes are on the crystal's structure and ground state.", "r²SCAN binds monovalent Cu in halides too weakly against divalent Cu and the metal, by 0.3 to 0.5 eV for each Cu atom in our tests against measurement. So it makes the real CuCl, CuBr and CuI unstable, and halides with less Cu too stable.", "r²SCAN+U+rVV10 can choose the wrong magnetic order, or give one to a crystal that really has none.", "With a U, an order of the d orbitals can distort a crystal far more than it really does."], "caution": "The crystal's structure or ground state is in some doubt; see the notes after the results.", "structure": {"cell": {"a": 6.554, "b": 10.41, "c": 7.192, "beta": 94.4}, "sites": [["Rb", "2a", 0, 0, 0], ["Cu", "2b", 0, 0.6966, 0.5], ["V", "2b", 0, 0.3517, 0.5], ["Cl", "4c", 0.1237, 0.5338, 0.6917], ["Cl", "4c", 0.1645, 0.2177, 0.717], ["Cl", "4c", 0.1909, 0.8479, 0.667]], "relaxed_in": "r²SCAN+U+rVV10 (U = 1 eV on V)", "starting_structure": "a calculated one from the Alexandria database"}, "values": {"band_gap_eV": 2.52, "gap_type": "indirect", "valence_top_at": "zone-boundary point k = (0.5, 0.5, −0.5)", "conduction_bottom_at": "zone-boundary point k = (0, 1, 0.5)", "least_direct_gap_eV": 2.57, "least_direct_gap_at": "zone-boundary point k = (0, 1, 0.5)", "sizes_of_the_largest_moments_within_atomic_spheres_μB": {"V": 1.72, "Cu": 0.67}}, "ground_state": {"method": "r²SCAN+U+rVV10", "program": "dft", "energy_above_hull_meV_per_atom": 39, "band_gap_eV": 0.9, "magnetic_order": "ferrimagnetic", "kind_of_order_is_decided_in_this_method": false}, "notes_on_the_results": {"notes": ["Both edges belong to the majority spin.", "The remaining notes are on the crystal's structure and ground state.", "The crystal's relaxation began in space group P312 with 9 atoms in the primitive cell, and didn't keep that symmetry.", "The magnetic order is undecided, since the lowest states are too close to rank with confidence.", "The gap depends on the order: in r²SCAN+U+rVV10 and on the same k-points, another state, with opposed spins and no net moment, has a gap that is 0.06 eV wider."]}, "run_times": {"this_property": ["HSE06 single point with band energies (9 atoms, 30 k-points, bands at 6 k-points, spin-polarised): 40 s on 16 vCPUs (Intel Xeon)."]}}